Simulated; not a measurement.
{"formula": "Sn(SO4)2", "space_group": "C2/m", "property": "orbital make-up of the electronic states", "method": {"name": "r²SCAN+rVV10, with Löwdin's projections of the states", "program": "our DFT code", "known_error": "In our tests on 61 crystals, our DFT code and VASP agreed within 0.05 eV on a centre and 1 point on a share nine times in ten, but another choice of orbitals often changes a share by 10 to 60% of itself, and typically moves a centre by 0.1 eV, or by 0.3 for an early metal's d and 0.7 for a metal's p."}, "notes": ["Our DFT code projects the states on free atoms' orbitals, made orthogonal by Löwdin's method, and our own script averages over energy, so counts and shares are approximate.", "A shell's centre is the mean energy of the middle 80% of its filled states, over all its element's atoms, and its marks are the means around their 10% and 90% points. Its count includes its share of the bonds, so a formally empty shell has one too.", "What a shell has below the lowest energy that is counted, as in the 2s bands of N, O and F, is left out, so its count can be short.", "Energies are from the valence-band top, and states are counted down to −12 eV, or −17 for Sn 5s. A shell may have gaps between its marks, so its centre is a mean and needn't be a level. Weight in a distant band can pull a mark far out, and the centre too.", "The shares of the highest filled and the lowest empty state are means over any states that are degenerate with them. Those within 0.3 eV can differ, since a flatter band nearby can outweigh that state.", "The rest of the states lies in shells that aren't named, such as most elements' outer s, or in no orbital, as between the atoms.", "These states are calculated without spin–orbit coupling, which would split Sn 5p.", "The remaining notes are on the crystal's structure and ground state.", "The gap in r²SCAN+rVV10 is typically 20 to 30% too narrow, by our tests."], "values": {"filled_shells": {"Sn 5s": {"electrons_per_atom": 0.7, "centre_eV": -7.89, "lower_mark_eV": -10.3, "upper_mark_eV": -4.1}, "Sn 5p": {"electrons_per_atom": 0.9, "centre_eV": -5.67, "lower_mark_eV": -9.3, "upper_mark_eV": -2.1}, "S 3p": {"electrons_per_atom": 1.3, "centre_eV": -5.89, "lower_mark_eV": -7.3, "upper_mark_eV": -3.3}, "O 2p": {"electrons_per_atom": 4.8, "centre_eV": -2.65, "lower_mark_eV": -6.9, "upper_mark_eV": -0.2}}, "shares_within_0.3_eV_of_the_valence_band_top_percent": {"O 2p": 97, "S 3p": 1, "the rest": 2}, "shares_within_0.3_eV_of_the_conduction_band_bottom_percent": {"Sn 5s": 50, "O 2p": 24, "S 3p": 4, "the rest": 21}, "shares_of_the_highest_filled_state_percent": {"O 2p": 95, "Sn 5s": 1, "S 3p": 1, "the rest": 3}, "shares_of_the_lowest_empty_state_percent": {"Sn 5s": 50, "O 2p": 23, "S 3p": 4, "the rest": 23}}, "structure": {"cell": {"a": 9.703, "b": 6.337, "c": 4.7, "beta": 100.81}, "sites": [["Sn", "2a", 0, 0, 0], ["S", "4i", 0.1976, 0, 0.6645], ["O", "4i", 0.1663, 0, 0.339], ["O", "4i", 0.3451, 0, 0.7613], ["O", "8j", 0.1202, 0.185, 0.7722]], "relaxed_in": "r²SCAN+rVV10", "starting_structure": "a calculated one from the Alexandria database"}, "ground_state": {"method": "r²SCAN+rVV10", "program": "our DFT code", "energy_above_hull_meV_per_atom": 106, "magnetic_order": "none"}, "notes_on_the_results": {"notes": ["The remaining notes are on the crystal's structure and ground state.", "The crystal lies 106 meV per atom above another structure of this formula, one from the Materials Project in space group Pbca."]}, "run_times": {"this_property": ["Our DFT code, r²SCAN+rVV10 single point with density of states (11 atoms, 150 k-points, 1,452-point k-mesh for the density of states): 12 s on 16 vCPUs (AMD EPYC)."]}}